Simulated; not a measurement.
{"formula": "Sr2Pd6InP", "space_group": "Pmmn", "property": "orbital make-up of the electronic states", "method": {"name": "r²SCAN, with Löwdin's projections of the states", "program": "our DFT code", "known_error": "In our tests on 61 crystals, our DFT code and VASP agreed within 0.05 eV on a centre and 1 point on a share nine times in ten, but another choice of orbitals often changes a share by 10 to 60% of itself, and typically moves a centre by 0.1 eV, or by 0.3 for an early metal's d and 0.7 for a metal's p."}, "notes": ["Our DFT code projects the states on free atoms' orbitals, made orthogonal by Löwdin's method, and our own script averages over energy, so counts and shares are approximate.", "A shell's centre is the mean energy of the middle 80% of its filled states, over all its element's atoms, and its marks are the means around their 10% and 90% points. Its count includes its share of the bonds, so a formally empty shell has one too.", "Energies are from the Fermi level, and states are counted down to −12 eV, or −17 for In 5s, In 5p and P 3p. A shell may have gaps between its marks, so its centre is a mean and needn't be a level. Weight in a distant band can pull a mark far out, and the centre too.", "Densities of states are of both spins, and are converged to about 5%, except beside narrow peaks and in dips. Those at the Fermi level are averaged over about 0.1 eV, so beside a steep edge they take in its tail.", "The rest of the states lies in shells that aren't named, such as most elements' outer s, or in no orbital, as between the atoms. Most metals' empty p shells aren't projected on, so their neighbours' counts and shares take in part of that weight.", "The empty d shell of Sr is projected on for the shares, and not for the counts.", "The d shell of Sr is wide enough to take in part of the neighbours' states, so its weight at the Fermi level can be too high.", "These states are calculated without spin–orbit coupling, which would split In 5p."], "values": {"filled_shells": {"Pd 4d": {"electrons_per_atom": 9.4, "centre_eV": -2.89, "lower_mark_eV": -4.5, "upper_mark_eV": -1.6}, "In 5s": {"electrons_per_atom": 1.3, "centre_eV": -6.08, "lower_mark_eV": -7.2, "upper_mark_eV": -2.4}, "In 5p": {"electrons_per_atom": 2.3, "centre_eV": -2.42, "lower_mark_eV": -4.4, "upper_mark_eV": -0.5}, "P 3p": {"electrons_per_atom": 3.7, "centre_eV": -4.56, "lower_mark_eV": -6.3, "upper_mark_eV": -0.6}}, "states_at_the_fermi_level_per_eV_per_atom": 0.37, "mean_states_per_eV_per_atom_in_ranges_from_the_fermi_level": {"−1.5 to 0 eV": 0.46, "−0.3 to 0 eV": 0.33, "0 to 0.3 eV": 0.36, "0 to 1.5 eV": 0.34}, "shares_at_the_fermi_level_percent": {"Pd 4d": 41, "P 3p": 17, "In 5p": 16, "Sr 4d": 10, "the rest": 16}, "states_at_the_fermi_level_per_eV_per_atom_of_its_element": {"Sr 4d": 0.19, "Pd 4d": 0.25, "In 5s": 0.007, "In 5p": 0.6, "P 3p": 0.63}}, "structure": {"origin_choice": 2, "cell": {"a": 5.758, "b": 8.89, "c": 8.147}, "sites": [["Sr", "4e", 0.25, 0.5178, 0.2227], ["Pd", "4e", 0.25, 0.5035, 0.6076], ["Pd", "4f", 0.002, 0.25, 0.0639], ["Pd", "4f", 0.0138, 0.25, 0.4987], ["In", "2a", 0.25, 0.25, 0.7904], ["P", "2b", 0.25, 0.75, 0.7176]], "relaxed_in": "r²SCAN", "starting_structure": "a calculated one from the Alexandria database"}, "ground_state": {"method": "r²SCAN", "program": "our DFT code", "energy_above_hull_meV_per_atom": 69, "magnetic_order": "none"}, "notes_on_the_results": {"notes": ["Within 1.5 eV of the Fermi level the density of states, per eV and atom and averaged over about 0.1 eV, is highest (0.88) at the lower end of that range. Within 1.5 eV of the Fermi level it is lowest (0.29) at −0.35 eV."]}, "run_times": {"this_property": ["Our DFT code, r²SCAN single point with density of states, 2 runs (20 atoms, 120 k-points, 768-point k-mesh for the density of states): 2.0 to 6.3 min each on 16 vCPUs (Intel Xeon).", "Of these, the runs added for the analysis of the shells (methods run: r²SCAN) used 1.7 vCPU-hours.", "Of these, the runs added for the analysis of the Fermi level (methods run: r²SCAN) used 32 vCPU-minutes.", "A calculation may also rest on runs that weren't added for it."]}}